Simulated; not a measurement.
{"fragment": "cyclo[CH(SiI3)CHCHCHCH]", "formula": "SiC5H5I3", "face": "CoSi₂(111)", "about": "Part of a network of reactions for the thermal atomic layer deposition of CoSi2 on itself. The slab was cut from the crystal at rev-vdW-DF2's lattice (a = 5.349 Å), and is 10.7 Å thick, with its lowest 50% of atoms held and Si outermost. In rev-vdW-DF2 it had the lowest surface energy of 18 endings of 9 low-index faces that aren't polar, each in its smallest cell, at chemical potentials midway between those of the film's equilibria with its two neighbouring solids. In rev-vdW-DF2's tests of this slab with Cl, CO and an adatom, a finer k-mesh than the energies' moved an energy of adsorption by up to 0.02 eV (1.6%), a wider cell (where the site was the same) by 0.01 eV (1.2%), and more held layers by 0.09 eV (7.5%), where the percentages are of those energies' mean size.", "method": "Plane-wave PAW DFT. rev-vdW-DF2 made the structures and vibrations, from starts that learned potentials proposed, and r²SCAN+rVV10, optB88-vdW and RPBE are single points on those structures. optB88-vdW is close kin to rev-vdW-DF2, so their agreement shows little, and RPBE has no dispersion, so it binds large fragments too weakly. A star marks what is adsorbed. Each fragment is alone in its cell on a clean face, where a film that grows is crowded and rough. Energies are electronic, with no zero-point energy unless they say so. The slab is Co36Si72, with its lowest 54 atoms held, in a cell of 1.12 nm² by 30 Å, with a dipole correction. Its k-mesh is 2×2 shifted for structures and 3×3 shifted for energies, which are extrapolated from a Gaussian smearing of 0.2 eV. Each energy had a search for lower electronic states. rev-vdW-DF2's also tested for a magnet, and the other methods have spin only where it found one. Free molecules and solids were relaxed in rev-vdW-DF2 too, in cells and meshes of their own, and each method has one cutoff for them and the slab. Atoms count as bonded within 1.22 times the sum of their covalent radii plus 0.1 Å, and hollows of different stacking aren't told apart. Wavenumbers are with the slab held still, so by the reduced mass the stretch of a bond to one of its atoms is too low, by up to about half where that atom is much the lighter.", "search": "The learned potential PET-MAD relaxed 112 starts, which were made by bringing the free molecule down onto the face, so a form that lies behind a barrier isn't among them. It then tried 96 changes to the lowest. Another learned potential relaxed 144 more starts. DFT relaxed 5 of the proposed structures.", "known_errors": ["Against 9 binding energies of H, O and small molecules on Ru, Rh and Ir, derived from measurements, the mean absolute error was 0.33 eV (29% of the mean size) in rev-vdW-DF2, 0.49 (43%) in r²SCAN+rVV10, 0.33 (29%) in optB88-vdW and 0.29 (25%) in RPBE. In rev-vdW-DF2, all of them were too strong. RPBE's error is mostly that of NH₃ and two alkanes, which it binds too weakly or not at all. In rev-vdW-DF2, 7 differences between them of over 0.2 eV (0.61 on average) were 25% off, and 100% had the right sign. So rev-vdW-DF2 missed our pass mark (0.2 eV and 25%, with differences under 50% off and 85% right in sign). Trends between faces are barely tested. No measured case had a halogen, a precursor or a large ligand, or was on Mo or a compound.", "A random 75 early fragments were searched again, about three times as hard and from another seed. In rev-vdW-DF2 that found a state over 0.1 eV lower (3% of a mean formation energy) in 6 of them, by at most 0.8 eV. The larger ones among them had had about 50 to 65 starts on PET-MAD, where later ones have 112."], "adsorption_energy_eV": {"reaction": "cyclo[CH(SiI3)CHCHCHCH](g) → cyclo[CH(SiI3)CHCHCHCH]*", "rev-vdW-DF2": -1.14, "r²SCAN+rVV10": -1.31, "optB88-vdW": -1.22, "RPBE": 0.54, "range": "1.85 eV, 176% of their mean size (0.17 eV without RPBE)", "signs": "differ, but only by RPBE's"}, "formation_energy_eV": {"reaction": "3 HI(g) + SiH4(g) + 5 CH4(g) → cyclo[CH(SiI3)CHCHCHCH]* + 11 H2(g)", "rev-vdW-DF2": 2.67, "r²SCAN+rVV10": 3.18, "optB88-vdW": 2.49, "RPBE": 5.41, "range": "2.92 eV, 85% of their mean size (0.69 eV without RPBE)", "signs": "agree"}, "desorption": {"about": "Whole, by detailed balance with an ideal gas, assuming that every collision sticks with no barrier, on 15 sites a nm². It may react sooner. The adsorbate's atoms vibrate harmonically on a rigid slab, with imaginary modes and those under 50 cm⁻¹ raised to that, which understates the entropy of what is loosely bound.", "°C": [200, 300, 400], "rev-vdW-DF2_zero_point_change_on_adsorbing_eV": 0.01, "free_energy_of_adsorption_at_10_Pa_eV": {"rev-vdW-DF2": [0.44, 0.77, 1.09], "r²SCAN+rVV10": [0.27, 0.59, 0.92], "optB88-vdW": [0.36, 0.68, 1.0]}, "log10_rate_constant_per_s": {"rev-vdW-DF2": [8.3, 10.3, 11.6], "r²SCAN+rVV10": [6.4, 8.8, 10.3], "optB88-vdW": [7.4, 9.5, 11.0], "range": [1.9, 1.5, 1.3]}, "unbound_at_this_structure_or_too_weakly_bound_for_a_rate_in": ["RPBE"]}, "in_rev-vdW-DF2": {"bonded": "C to 1 Si (×2)", "bonds_to_the_slab_Å": {"C7–Si(s)": [2.02], "C13–Si(s)": [2.03]}, "own_bonds_Å": {"I1–Si2": 2.47, "Si2–I3": 2.48, "Si2–I4": 2.45, "Si2–C5": 1.89, "C5–C7": 1.54, "C7–C9": 1.49, "C9–C11": 1.36, "C5–C13": 1.54, "C11–C13": 1.49}, "bader_charge_e": -0.97, "bader_charges_e": {"I1": -0.46, "Si2": 1.95, "I3": -0.46, "I4": -0.46, "C5": -0.65, "C7": -0.49, "C9": -0.05, "C11": -0.05, "C13": -0.49}, "work_function_eV": {"clean": 5.15, "with_it": 4.87}, "largest_move_of_a_slab_atom_Å": 0.25, "wavenumbers_cm-1": "11 15 16 41 44 46 77 79 119 120 167 209 241 301 325 389 394 493 609 696 740 757 771 879 899 905 950 995 1016 1060 1087 1126 1139 1194 1235 1310 1518 2801 2943 2944 3088 3108", "poses_and_their_eV_above_it_on_the_structures_mesh": [["C to 1 Si (×2)", 0.0], ["C to 1 Si", 0.18], ["C to 1 Co and 1 Si (×2)", 0.28], ["C to 1 Co; C to 1 Si", 0.33]], "structure_Å": "I1 0.00 0.00 3.68; Si2 2.25 1.03 3.77; I3 1.99 3.49 3.68; I4 3.42 0.36 5.82; C5 3.13 0.53 2.18; H6 2.40 0.95 1.45; C7 4.53 1.14 2.00; H8 4.72 2.07 2.56; C9 5.42 0.00 2.37; H10 6.49 0.12 2.59; C11 4.75 -1.18 2.37; H12 5.18 -2.16 2.59; C13 3.32 -0.99 2.00; H14 2.61 -1.62 2.57; Si(s) 4.73 1.72 0.07; Si(s) 2.90 -1.46 0.07"}, "run_times": ["a search for a fragment's poses with the learned potential PET-MAD (122 atoms): 1,107 s on 16 vCPUs (AMD EPYC).", "relaxations with a learned potential, and not DFT (122 atoms): 25 s on one shared H100.", "rev-vdW-DF2 relaxation of a slab, 6 runs (108 to 122 atoms): 32 to 553 s each on 16 vCPUs (AMD EPYC, Intel Xeon).", "rev-vdW-DF2 single point on a slab, with a search for lower electronic states, 3 runs (108 to 122 atoms): 27 to 573 s each on 16 vCPUs (AMD EPYC).", "r²SCAN+rVV10 single point on a slab, with a search for lower electronic states, 2 runs (108 to 122 atoms): 159 to 317 s each on 16 vCPUs (AMD EPYC).", "optB88-vdW single point on a slab, with a search for lower electronic states, 2 runs (108 to 122 atoms): 43 to 75 s each on 16 vCPUs (AMD EPYC).", "RPBE single point on a slab, with a search for lower electronic states, 2 runs (108 to 122 atoms): 38 to 83 s each on 16 vCPUs (AMD EPYC).", "rev-vdW-DF2 force constants of an adsorbate by finite differences in the DFT code, 3 runs (122 atoms): 708 to 855 s each on 16 vCPUs (AMD EPYC)."]}